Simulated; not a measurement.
{"material": "amorphous SiO₂/largely crystalline HfO₂ with an oxide layer of 75% Sc and 25% Y", "family": "dipole layers between amorphous silica and largely crystalline hafnia", "design": {"dopant": "Y", "codopant": "Sc", "share": 75}, "added_cations_1e14_per_cm2": {"Sc": 5.44, "Y": 1.81}, "method": "Learned potentials made this structure. NEP89 quenched the two films, and PET-MAD relaxed them, and then, with every mass set to 25 u, melted the middle of the stack at 5000 K, held it at 3200 K for 4.5 ps, cooled it to 1400 K in 9 ps and then to 100 K, and relaxed it. r²SCAN at 500 eV (PAW, Γ point, dipole correction) then relaxed it for up to 12 steps, towards 0.12 eV/Å. Atoms tagged 0 stayed where the potentials put them, and those tagged 2 moved as one body. The undoped stacks' and crystalline oxides' values were calculated beforehand in the DFT code, with the same PAW files. A threshold shift is the vacuum step of a blank, which is the same stack with a layer of HfO₂, less this stack's.", "check_against_measurements": "This method missed its check: for six elements, differences between mean shifts were 0.32 V off, where 0.25 was allowed and predicting no change gives 0.44. That supports a large change's direction, and not its size. The other quantities are unchecked. Measured with Sc alone, in other stacks: −0.05 V for a whole film of its oxide, with fixed charge taken out (Adachi et al., ECS Transactions 11(4), 157, 2007). Measured with Y alone, in other stacks: −0.14 V for 0.1 nm of its oxide, and −0.22 V for 0.7 nm (Zheng et al., IEEE Transactions on Electron Devices, 2022).", "limits": "There is no silicon channel, gate metal or fixed charge, and the layer was put at the interface by hand. The potentials have no explicit long-range electrostatics. PET-MAD's energies favour large dipoles more than r²SCAN's do, so it probably exaggerates differences between layers. The slab's free faces can set its gap. The melt's height is fixed by an assumed volume for each oxide, which the added thickness mostly repeats.", "note": "This is one small glass. Its step scatters from glass to glass by 0.6 to 1.2 V, depending on the layer, so only the mean of many is a prediction. A state's shares are as the DFT code divides it among the atoms, and another division would give other shares.", "zero_of_the_shifts": "The blank only adds HfO₂ to HfO₂, which should shift nothing, yet its vacuum step lies 0.26 ± 0.05 V from that of the stack with no layer, for an unknown cause. So the zero of these shifts is unsure by about that much, and those from the blank were mostly more negative than the measured ones. This layer's mean shift is negative from the blank and positive from the stack with no layer, so the calculation doesn't show which way it moves a threshold.", "threshold_shift_of_all_cells_V": {"mean": -0.136, "standard_error": 0.066, "cells": 128, "mean_from_the_stack_with_no_layer": 0.129}, "r2SCAN": {"vacuum_step_hafnia_less_silica_eV": -2.314, "slab_gap_eV": 3.737, "highest_filled_state_shares": {"O": 0.95, "Si": 0.02, "Hf": 0.0, "Sc": 0.0, "Y": 0.03}, "lowest_empty_state_shares": {"O": 0.39, "Si": 0.0, "Hf": 0.59, "Sc": 0.02, "Y": 0.0}, "threshold_shift_V": 0.408, "largest_force_left_eV_per_angstrom": 0.28, "dopants": {"Sc": {"effective_coordination_number": 4.79, "oxygen_bond_angstrom": 2.05, "share_of_its_oxygens_on_Si": 0.31, "share_of_its_oxygens_on_Hf": 0.69}, "Y": {"effective_coordination_number": 3.91, "oxygen_bond_angstrom": 2.166, "share_of_its_oxygens_on_Si": 0.78, "share_of_its_oxygens_on_Hf": 0.22}}, "Si_O_Si_bridges": 42, "oxygens_on_one_Si": 13, "O_O_bonds": 0}, "structure_from_the_learned_potentials": {"cell_angstrom": [10.5, 10.5, 29.0], "elements": "O O O O O Si O Si O O O O Si O Si O Si O Si O O O O Si O Si Si Si O Si O O O Si O Si Si O Si Si O O Si O O Si O Si O O O O O O O Si Si O O O O Si O O O O O O Si O O Si O Hf O O O O Hf Hf O O Hf O O Hf O O Hf O Hf O O O O O Hf O Hf O O O O O O O Hf O O O Hf Hf Hf O O Hf O Hf Hf O O O Hf Hf Hf O O O O O O Hf Hf Hf O O Hf O O O O O O Hf Sc Sc O Sc O Sc O Sc O O O O Y O O Sc O O O Y", "tags": "00010111010101100110000000010110111000000010110111001100010111111011110112222121121122112121222212112222122121122112121222111122211211121111121211111111111111111111", "positions_angstrom": [[1.98, 3.914, 8.087], [7.871, 2.614, 8.205], [5.545, 5.747, 6.709], [4.453, 7.647, 10.097], [4.013, 0.08, 6.128], [2.38, 2.128, 11.384], [3.639, 2.509, 10.46], [1.009, 4.86, 11.836], [9.98, 6.447, 5.327], [7.194, 4.048, 15.018], [4.756, 4.007, 8.476], [5.116, 10.186, 12.429], [0.583, 4.335, 8.816], [6.566, 8.97, 10.685], [3.519, 10.036, 12.265], [0.914, 9.46, 9.066], [7.845, 2.907, 6.59], [1.725, 3.372, 12.137], [2.033, 0.004, 9.646], [8.814, 4.104, 6.068], [8.344, 1.584, 5.754], [6.611, 7.559, 8.386], [1.002, 4.284, 5.673], [5.262, 9.753, 6.745], [1.362, 9.98, 6.552], [8.335, 0.04, 6.276], [10.143, 5.045, 6.167], [8.75, 1.286, 12.274], [5.351, 8.254, 6.121], [8.158, 2.765, 14.813], [10.209, 0.988, 12.871], [2.798, 0.661, 8.38], [10.05, 4.772, 12.451], [6.572, 9.466, 12.271], [5.592, 6.662, 15.685], [9.176, 7.733, 5.965], [5.084, 4.227, 6.907], [10.095, 8.07, 7.262], [2.203, 3.553, 6.499], [0.196, 9.522, 7.618], [6.27, 3.27, 6.339], [4.989, 9.603, 8.332], [7.052, 4.718, 11.132], [9.394, 0.018, 7.532], [8.68, 1.724, 10.702], [4.557, 3.774, 10.06], [2.123, 1.965, 6.194], [4.789, 6.385, 11.065], [7.785, 0.005, 12.398], [3.855, 5.112, 10.652], [6.756, 10.362, 6.616], [8.835, 9.25, 5.348], [4.741, 6.533, 12.682], [6.819, 8.451, 13.568], [10.26, 2.956, 8.989], [2.582, 0.539, 6.781], [6.294, 7.138, 6.838], [3.066, 9.845, 10.706], [7.734, 7.048, 6.158], [8.122, 2.476, 13.212], [8.326, 4.28, 10.242], [0.287, 3.417, 16.441], [6.306, 6.028, 10.551], [1.768, 6.051, 12.583], [1.374, 1.246, 10.474], [10.331, 5.324, 7.77], [5.947, 3.518, 10.886], [0.923, 5.034, 10.215], [8.746, 2.852, 9.557], [4.453, 1.917, 15.673], [3.7, 4.014, 6.09], [5.673, 8.488, 9.387], [0.288, 9.862, 17.88], [1.73, 7.327, 22.145], [5.227, 0.644, 23.673], [10.479, 0.957, 21.847], [5.226, 3.451, 23.611], [1.657, 2.255, 20.005], [8.73, 2.077, 22.14], [6.998, 8.158, 15.579], [0.276, 2.294, 17.752], [1.727, 0.644, 23.668], [3.261, 3.426, 16.018], [5.305, 2.281, 20.099], [5.231, 8.704, 23.619], [5.23, 7.328, 22.15], [1.612, 7.221, 15.916], [1.781, 10.011, 19.903], [3.48, 9.992, 23.245], [3.698, 4.858, 17.583], [10.481, 9.994, 23.243], [6.263, 9.837, 16.502], [3.479, 0.958, 21.853], [8.73, 5.892, 23.67], [5.225, 5.89, 23.673], [6.983, 8.736, 21.668], [1.746, 0.862, 18.424], [10.479, 6.21, 21.851], [10.304, 3.55, 19.446], [5.2, 7.395, 19.922], [1.728, 5.89, 23.666], [3.479, 6.211, 21.85], [1.726, 3.451, 23.606], [6.979, 6.212, 21.858], [8.182, 10.014, 19.055], [3.473, 3.48, 21.656], [10.477, 4.74, 23.235], [8.678, 4.82, 19.675], [10.479, 8.731, 21.665], [5.153, 4.77, 19.637], [3.404, 3.648, 19.492], [3.475, 4.741, 23.237], [5.228, 2.076, 22.144], [8.589, 2.262, 19.991], [6.899, 4.887, 17.817], [6.98, 9.994, 23.249], [10.491, 7.21, 17.962], [1.728, 2.076, 22.137], [8.626, 6.07, 17.941], [1.732, 8.702, 23.614], [8.728, 3.452, 23.609], [10.474, 3.482, 21.652], [1.889, 6.199, 17.737], [5.257, 6.191, 18.106], [0.116, 8.627, 19.555], [8.773, 9.191, 15.977], [6.977, 3.485, 21.658], [6.979, 0.962, 21.859], [8.731, 8.703, 23.622], [3.285, 2.311, 17.99], [9.815, 4.423, 17.526], [6.977, 4.742, 23.242], [6.914, 3.654, 19.428], [3.579, 8.883, 19.455], [8.826, 7.523, 19.944], [8.734, 0.645, 23.67], [0.184, 8.669, 16.231], [1.743, 7.483, 19.895], [6.983, 7.428, 17.842], [3.85, 4.722, 14.65], [1.453, 4.608, 16.43], [3.488, 8.734, 21.663], [3.536, 7.401, 17.985], [8.73, 7.33, 22.15], [6.993, 8.453, 19.576], [8.03, 0.21, 17.087], [8.159, 1.472, 15.681], [1.208, 1.011, 14.065], [8.598, 6.653, 15.847], [5.685, 5.259, 14.197], [7.232, 5.123, 12.695], [6.808, 0.787, 19.749], [1.602, 4.717, 19.252], [2.908, 8.983, 13.268], [3.314, 10.204, 17.852], [2.834, 1.072, 12.623], [2.935, 6.952, 14.009], [6.691, 1.803, 18.045], [5.396, 9.919, 19.481], [4.939, 0.83, 17.172], [1.474, 2.415, 15.543], [1.043, 10.006, 15.205], [9.682, 3.475, 15.165], [8.932, 5.35, 14.05]]}, "structure_after_r2SCAN": {"cell_angstrom": [10.5, 10.5, 29.0], "elements": "O O O O O Si O Si O O O O Si O Si O Si O Si O O O O Si O Si Si Si O Si O O O Si O Si Si O Si Si O O Si O O Si O Si O O O O O O O Si Si O O O O Si O O O O O O Si O O Si O Hf O O O O Hf Hf O O Hf O O Hf O O Hf O Hf O O O O O Hf O Hf O O O O O O O Hf O O O Hf Hf Hf O O Hf O Hf Hf O O O Hf Hf Hf O O O O O O Hf Hf Hf O O Hf O O O O O O Hf Sc Sc O Sc O Sc O Sc O O O O Y O O Sc O O O Y", "tags": "00010111010101100110000000010110111000000010110111001100010111111011110112222121121122112121222212112222122121122112121222111122211211121111121211111111111111111111", "positions_angstrom": [[1.98, 3.914, 8.087], [7.871, 2.614, 8.205], [5.545, 5.747, 6.709], [4.372, 7.612, 10.0], [4.013, 0.08, 6.128], [2.236, 2.207, 11.344], [3.502, 2.508, 10.397], [0.99, 5.016, 11.764], [9.98, 6.447, 5.327], [6.803, 3.688, 14.745], [4.756, 4.007, 8.476], [5.14, 10.364, 12.345], [0.583, 4.335, 8.816], [6.464, 8.939, 10.639], [3.549, 10.263, 12.223], [0.914, 9.46, 9.066], [7.845, 2.907, 6.59], [1.591, 3.487, 12.024], [2.009, 0.028, 9.638], [8.814, 4.104, 6.068], [8.344, 1.584, 5.754], [6.611, 7.559, 8.386], [1.002, 4.284, 5.673], [5.262, 9.753, 6.745], [1.362, 9.98, 6.552], [8.335, 0.04, 6.276], [10.143, 5.045, 6.167], [8.752, 1.099, 12.088], [5.351, 8.254, 6.121], [7.708, 2.392, 14.474], [10.201, 0.842, 12.72], [2.798, 0.661, 8.38], [10.081, 5.038, 12.5], [6.492, 9.449, 12.187], [5.171, 6.37, 15.433], [9.176, 7.733, 5.965], [5.084, 4.227, 6.907], [10.095, 8.07, 7.262], [2.203, 3.553, 6.499], [0.196, 9.522, 7.618], [6.27, 3.27, 6.339], [4.989, 9.603, 8.332], [6.94, 4.643, 11.07], [9.394, 0.018, 7.532], [8.705, 1.52, 10.524], [4.455, 3.741, 10.023], [2.123, 1.965, 6.194], [4.672, 6.35, 10.973], [7.834, -0.199, 12.309], [3.738, 5.082, 10.576], [6.756, 10.362, 6.616], [8.835, 9.25, 5.348], [4.576, 6.497, 12.592], [6.513, 8.374, 13.42], [10.26, 2.956, 8.989], [2.582, 0.539, 6.781], [6.294, 7.138, 6.838], [3.052, 9.898, 10.717], [7.734, 7.048, 6.158], [8.002, 2.34, 12.869], [8.27, 4.148, 10.308], [-0.07, 2.83, 16.115], [6.194, 5.951, 10.475], [1.845, 6.223, 12.351], [1.29, 1.244, 10.449], [10.331, 5.324, 7.77], [5.818, 3.46, 10.886], [0.831, 5.138, 10.16], [8.751, 2.785, 9.536], [4.043, 1.373, 15.283], [3.7, 4.014, 6.09], [5.617, 8.457, 9.342], [-0.048, 9.368, 17.368], [1.308, 6.924, 21.714], [4.806, 0.241, 23.242], [10.058, 0.555, 21.415], [4.804, 3.048, 23.179], [1.228, 1.816, 19.567], [8.309, 1.674, 21.709], [6.656, 7.896, 15.349], [-0.294, 1.766, 17.417], [1.306, 0.242, 23.237], [2.918, 2.939, 15.576], [4.873, 1.874, 19.669], [4.809, 8.302, 23.188], [4.809, 6.926, 21.718], [1.229, 6.641, 15.539], [1.366, 9.623, 19.456], [3.059, 9.59, 22.813], [3.341, 4.396, 17.129], [10.059, 9.592, 22.811], [5.899, 9.464, 16.308], [3.057, 0.556, 21.421], [8.308, 5.489, 23.239], [4.803, 5.488, 23.241], [6.562, 8.334, 21.236], [1.339, 0.424, 17.948], [10.057, 5.808, 21.419], [9.932, 3.114, 19.068], [4.802, 7.016, 19.478], [1.306, 5.488, 23.235], [3.057, 5.809, 21.419], [1.304, 3.049, 23.174], [6.557, 5.809, 21.426], [7.801, 9.648, 18.667], [3.051, 3.078, 21.224], [10.055, 4.338, 22.804], [8.296, 4.4, 19.357], [10.057, 8.329, 21.233], [4.756, 4.368, 19.193], [3.044, 3.211, 19.07], [3.054, 4.338, 22.805], [4.806, 1.674, 21.712], [8.18, 1.847, 19.596], [6.575, 4.517, 17.447], [6.559, 9.592, 22.817], [10.166, 6.752, 17.636], [1.306, 1.673, 21.706], [8.296, 5.677, 17.744], [1.311, 8.3, 23.183], [8.306, 3.05, 23.178], [10.052, 3.08, 21.221], [1.511, 5.664, 17.281], [4.88, 5.792, 17.645], [-0.249, 8.241, 19.118], [8.364, 8.953, 15.683], [6.556, 3.083, 21.226], [6.558, 0.559, 21.428], [8.309, 8.301, 23.191], [2.912, 1.854, 17.597], [9.53, 4.057, 17.216], [6.556, 4.339, 22.81], [6.515, 3.249, 19.007], [3.159, 8.448, 19.018], [8.416, 7.111, 19.504], [8.312, 0.242, 23.238], [-0.372, 8.01, 15.809], [1.36, 7.112, 19.539], [6.654, 7.016, 17.464], [3.612, 4.219, 14.286], [1.099, 3.994, 15.999], [3.066, 8.332, 21.232], [3.109, 6.935, 17.58], [8.309, 6.928, 21.719], [6.57, 8.1, 19.13], [7.723, -0.009, 16.728], [7.423, 1.014, 15.135], [1.137, 0.231, 13.837], [8.466, 6.457, 15.552], [5.354, 4.983, 13.922], [7.081, 5.064, 12.625], [6.41, 0.402, 19.349], [1.248, 4.267, 18.864], [2.854, 9.328, 13.332], [2.898, 9.735, 17.392], [2.765, 1.214, 12.578], [2.752, 7.154, 13.888], [6.344, 1.484, 17.674], [4.97, 9.553, 19.056], [4.539, 0.408, 16.845], [1.095, 1.682, 15.372], [0.51, 9.037, 14.48], [9.261, 2.916, 14.971], [8.739, 4.946, 13.979]]}, "run_times": ["melt and quench of 2 cells with the learned potential PET-MAD, 64 runs (164 atoms): 3,015 to 5,520 s each on 4 vCPUs (AMD EPYC, Intel Xeon).", "r²SCAN relaxation, 128 runs (164 atoms): 101 to 997 s each on 16 vCPUs (AMD EPYC, Intel Xeon).", "HSE06 single point, 4 runs (164 atoms): 421 to 898 s each on 16 vCPUs (AMD EPYC, Intel Xeon)."]}